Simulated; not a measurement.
{"film": "amorphous In–Ga–Zn oxide (In:Ga:Zn = 2:1:1)", "defect": "two H in an oxygen vacancy", "method": "Plane-wave PAW DFT in VASP 6.6.1, with the potentials In_d, Ga_d_GW, Zn, O and H, at 450 eV, in a periodic amorphous cell of about 72 metal atoms, made self-consistent at the one k-point (¼, ¼, ¼). Each run begins with a rough one in PBEsol, which in a charged cell gives a BRMIX warning, as it starts from neutral atoms. Every run is a single point at a structure that r²SCAN relaxed in our DFT code, in a cell that a learned potential had quenched. A defect's structure is a minimum from a search about one site. It needn't be the lowest there, nor its charge the stable one. The cell has one defect for about 100 O, and a uniform background cancels any charge. Its O are matched to the perfect film's by the least movement, which also names any vacant site, and a distance from the defect is from the nearest of that site and its H. r²SCAN and LAK are meta-GGAs, and HSE06 is a screened hybrid. A quadrupole coupling, as NMR sees it, is C_Q = eQV_zz/h, where V_zz is the largest principal value in size of the electric field gradient at the nucleus, with the atoms at rest and no spin. η is that tensor's asymmetry, from 0 to 1, and near 1 the sign of C_Q means little. Q is 2.85783 for ²H, −25.58 for ¹⁷O, 772 for ¹¹⁵In, 107 for ⁷¹Ga and 122 for ⁶⁷Zn, in mb (Pyykkö, Mol. Phys. 116, 1328, 2018), the last good to 8%. The cores are frozen, so their polarisation is left out. The atoms described are any H, any hydroxyl's O, the nearest metal to any H on metal and, where electrons are trapped, the nearby metal or pair of metals whose spheres gain most s electrons in r²SCAN. Beside an H, those must also match the metals that hold the electrons in our DFT code. If that leaves no O or no metal, the most changed one is added, which is that within 4 Å whose 1s level the defect moves most, up or down. In, Ga and Zn count as bonded to O within 2.65, 2.35 and 2.5 Å, and to H within 2.45, 2.2 and 2.25, and H to O within 1.3.", "film's_making": "The film is modelled by 8 cubic, periodic and stoichiometric cells of 171 atoms, with no surface and no hydrogen of their own. A learned potential cooled each from a melt, at 10 K/ps from 1,900 to 700 K, at no pressure. r²SCAN relaxed the cells to zero pressure, though a cube keeps a shear stress of about 1 GPa, and aged them: it put a vacancy (neutral, and +2) or a proton at each O, or a hydride beside each metal atom, relaxed, undid that and relaxed again, and kept any form that was over 0.04 eV lower with no O–O or metal–metal bond. A wider search can still find lower ones. A sputtered or ALD film isn't made so, and its structure may differ.", "known_errors": "Against PySCF's r²SCAN with all electrons in 11 small molecules, the gradients at In, Ga and Zn were on average 10 to 12% too small with the usual potentials, and 2 to 4% with semicore ones, which free the next s and p shells. With either they were about 4% too small at O, and 3% too large at H. In four cells of amorphous InGaZnO₄, semicore potentials raised In's by 10%, Ga's by 9% and Zn's by 4%. No value here is corrected for that. In five defects' cells with the usual potentials, a cutoff of 600 eV or four k-points moved an element's in r²SCAN by under 1% on average. No larger cell was tried, and no second code has repeated a film.", "lab_check": "Against seven measured couplings of Zn, Ga and O in crystalline oxides and hydroxides, r²SCAN's median miss was 20%, which misses our bar of 15%, LAK's 20% and HSE06's 18%. r²SCAN's were 20 to 26% too small at three Ga, 43% at the one Zn, and up to 17% too large at three O. With semicore potentials, which we tried afterwards, its median miss was 18%. We found none at In or H, or in a film.", "series": "Quadrupole couplings: pairs of H in oxygen vacancies in amorphous In–Ga–Zn oxide (In:Ga:Zn = 2:1:1)", "cell": {"name": "cell 4, site 132", "atoms_with_no_defect": "In36 Ga18 Zn18 O99", "side_Å": 13.0, "film's_density_g/cm³": 6.1}, "charge": "0", "hydrogen_is": "two H on metals", "metals_about_the_vacant_site_in_the_perfect_film": "InGaZn2", "atoms_within_4_Å_of_the_defect_or_described_below,_by_their_numbers_in_this_cell,_xyz_in_Å": "the vacant site: -0.60 -0.55 -0.62; H 170: 0.00 0.00 0.00; H 171: -0.43 -1.63 -1.70; Ga 38: -1.18 -2.51 -0.63; Zn 57: -1.15 0.71 0.96; In 10: 1.11 -0.40 -1.42; Zn 67: -2.08 0.45 -1.91; O 165: -0.36 0.53 -2.83; O 93: -2.76 -1.43 -2.45; Ga 44: -1.84 -2.77 -3.39; O 168: -1.35 -3.93 -1.90; O 163: -0.09 -2.60 0.82; O 120: -2.80 0.67 -0.17; O 78: 0.20 1.91 1.76; O 116: 2.05 -1.76 -2.63; O 135: -2.71 -2.12 0.28; O 134: 1.88 1.57 -1.39; O 108: -0.71 -1.81 -4.53; O 157: 2.75 -1.19 -0.15; O 143: -1.69 -0.34 2.61; Zn 66: 1.66 0.98 2.68; O 132: 1.65 -0.91 2.71; In 25: 1.67 2.94 0.35; Ga 52: 1.80 -3.10 -3.83; In 2: 1.94 -2.50 1.32; Zn 59: 0.44 2.21 -2.62; O 169: 2.98 1.52 1.25; O 119: 2.17 -3.76 -0.50; In 34: -1.13 0.26 -4.80; O 125: -1.99 3.05 0.83; In 30: -4.32 -0.87 -0.25; Ga 43: -2.85 -1.97 2.13; O 91: 0.48 -4.36 -4.28; In 26: -0.09 -1.54 3.58; Zn 70: -0.09 -5.42 -2.78; Ga 37: 3.37 -2.69 -1.47", "nuclei": [{"nucleus": "²H of atom 170", "is": "an H on metal", "neighbours_(and_how_many_O_each_metal_has)": "Zn at 1.66 Å (4 O), In at 1.84 Å (4 O); nearest O at 2.61 and 2.73 Å", "C_Q_MHz": {"r²SCAN": 0.089, "LAK": 0.091, "HSE06": 0.092}, "η": {"r²SCAN": 0.01, "LAK": 0.01, "HSE06": 0.0}}, {"nucleus": "²H of atom 171", "is": "an H on metal", "neighbours_(and_how_many_O_each_metal_has)": "Ga at 1.57 Å (3 O), In at 2.00 Å (4 O); nearest O at 2.44 and 2.45 Å", "C_Q_MHz": {"r²SCAN": 0.079, "LAK": 0.083, "HSE06": 0.081}, "η": {"r²SCAN": 0.32, "LAK": 0.32, "HSE06": 0.32}}, {"nucleus": "¹⁷O of atom 120", "is": "the most changed O within 4 Å", "neighbours_(and_how_many_O_each_metal_has)": "Zn at 1.90 Å (4 O), Zn at 2.01 Å (4 O), In at 2.17 Å (5 O), In at 2.25 Å (5 O)", "from_the_defect_Å": 2.56, "in_the_perfect_film": "Zn at 2.00 Å (5 O), Zn at 2.03 Å (4 O), In at 2.11 Å (5 O), In at 2.19 Å (5 O)", "moved_from_there_Å": 0.17, "in_the_perfect_film_in_r²SCAN": {"C_Q_MHz": 3.03, "η": 0.56}, "C_Q_MHz": {"r²SCAN": 3.51, "LAK": 3.36, "HSE06": 3.59}, "η": {"r²SCAN": 0.24, "LAK": 0.24, "HSE06": 0.25}}, {"nucleus": "⁶⁷Zn of atom 57", "is": "the nearest metal to an H on metal", "neighbours": "O at 1.97, 2.01, 2.03 and 2.49 Å; H at 1.66 Å; nearest metal Zn at 3.04 Å", "from_the_defect_Å": 1.66, "in_the_perfect_film": "O at 1.95, 2.00, 2.03 and 2.03 Å; nearest metal Zn at 2.90 Å", "moved_from_there_Å": 0.17, "in_the_perfect_film_in_r²SCAN": {"C_Q_MHz": -19.2, "η": 0.71}, "C_Q_MHz": {"r²SCAN": -18.1, "LAK": -18.3, "HSE06": -18.6}, "η": {"r²SCAN": 0.92, "LAK": 0.93, "HSE06": 0.91}}, {"nucleus": "⁷¹Ga of atom 38", "is": "the nearest metal to an H on metal", "neighbours": "O at 1.81, 1.82 and 1.91 Å; H at 1.57 Å; nearest metal Ga at 2.85 Å", "from_the_defect_Å": 1.57, "in_the_perfect_film": "O at 1.82, 1.83, 1.87 and 1.87 Å; nearest metal Ga at 2.98 Å", "moved_from_there_Å": 0.22, "in_the_perfect_film_in_r²SCAN": {"C_Q_MHz": 9.6, "η": 0.35}, "C_Q_MHz": {"r²SCAN": 21.1, "LAK": 21.2, "HSE06": 21.7}, "η": {"r²SCAN": 0.92, "LAK": 0.9, "HSE06": 0.9}}], "other_atoms_within_4_Å": {"columns": "the atom (and its neighbours), its distance from the defect in Å, C_Q in MHz in the perfect film in r²SCAN, the same here in r²SCAN, LAK and HSE06, and η here in r²SCAN", "rows": ["In 10 (4 O and 2 H, was 5 O) 1.84 186 -217 -216 -227 0.52", "Zn 67 (4 O, was 5 O) 2.21 21.5 -21.8 -22.2 -23.0 0.89", "O 165 (In2Zn2) 2.44 -1.99 -1.69 -1.53 -1.90 0.88", "O 93 (InGaZn) 2.45 3.64 3.88 3.60 4.09 0.24", "Ga 44 (4 O) 2.47 13.4 13.1 13.3 13.5 0.77", "O 168 (Ga3Zn, was Ga2Zn) 2.48 4.68 3.81 3.58 3.99 0.55", "O 163 (In2Ga) 2.56 3.66 3.96 3.68 4.14 0.90", "O 78 (In2Zn2) 2.61 2.37 -2.43 -2.35 -2.61 0.59", "O 116 (InGa2) 2.65 4.64 4.43 4.10 4.66 0.90", "O 135 (InGa2) 2.78 3.95 4.86 4.62 5.07 0.73", "O 134 (In3Zn) 2.82 -2.55 -2.04 -2.02 -2.13 0.27", "O 108 (In2Ga) 2.85 5.15 5.23 4.90 5.50 0.63", "O 157 (In3Ga) 3.00 2.87 -2.69 2.48 -2.85 0.95", "O 143 (In2GaZn) 3.13 -1.19 -1.31 -1.14 -1.51 0.88", "Zn 66 (4 O) 3.30 16.1 17.6 18.0 18.1 0.77", "O 132 (In2Zn) 3.31 4.03 4.44 4.06 4.71 0.14", "In 25 (6 O) 3.40 -277 -314 -312 -330 0.79", "Ga 52 (4 O) 3.41 -19.1 -19.6 -19.7 -20.5 0.56", "In 2 (6 O) 3.43 156 -145 -145 -150 0.70", "Zn 59 (4 O) 3.46 -23.8 24.2 24.5 24.5 0.82", "O 169 (In2GaZn) 3.57 0.44 0.44 -0.48 0.43 0.96", "O 119 (InGa2) 3.57 4.61 4.41 -4.17 4.62 0.99", "In 34 (5 O) 3.70 -297 -252 -249 -265 0.71", "O 125 (In3Zn, was In3) 3.74 4.25 4.07 3.78 4.32 0.53", "In 30 (5 O) 3.76 270 227 223 239 0.76", "Ga 43 (5 O) 3.83 15.0 -14.5 -14.7 -15.0 0.85", "O 91 (In2GaZn) 3.86 3.88 4.09 3.95 4.18 0.90", "In 26 (5 O) 3.90 -285 -287 -284 -303 0.69", "Zn 70 (4 O) 3.95 31.4 35.4 36.0 35.8 0.75", "Ga 37 (6 O) 3.95 -15.9 -15.3 -15.6 -15.9 0.65"]}, "run_times": ["r²SCAN ground state, with core levels and field gradients, in VASP, 2 runs (171 to 172 atoms): 772 to 916 s each on 16 vCPUs (AMD EPYC).", "LAK ground state, with core levels and field gradients, in VASP (172 atoms): 1,031 s on 16 vCPUs (AMD EPYC).", "HSE06 ground state, with core levels and field gradients, in VASP (172 atoms): 3,226 s on 16 vCPUs (Intel Xeon)."]}